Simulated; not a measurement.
{"film": "amorphous LaAlO₃", "guest": "Tl", "charge": "+1", "method": "Plane-wave PAW DFT in our DFT code, at Γ, in fixed periodic cells with one added atom of the guest. Many starts were proposed by a learned potential, and r²SCAN found every structure here, with a cutoff of 330 eV, coarse grids and a held total spin. Energies are single points at those structures, with a free spin and the program's search for lower electronic states, in r²SCAN, r²SCAN+rVV10 and PBEsol at 570 eV, and in HSE06 and DD-PBE0 at 510 eV. (The cutoffs are smooth, and the program's warnings quote their upper ends, 10% higher.) Another method may prefer another site, spin or path than r²SCAN's. DD-PBE0 is PBE0 with 1/ε∞ of exact exchange, here 0.29. A full shell with a wide gap was tested for a magnetic state only in r²SCAN. There is no spin–orbit coupling, and no thermal or zero-point term. A cell's highest filled and lowest empty Kohn–Sham levels are given where they lie at the guest, shifted for its images, which can put them outside the gap.", "cells": "The film is modelled by 6 periodic cells, with no surface, which were chosen from 8 for a low energy and a wide gap. First the learned potential PET-MAD-S 1.6 quenched them from the melt at a median rate of about 60 K/ps, with springs to keep hot anions from pairing. r²SCAN, in an earlier build of our DFT code, then aged each by keeping whichever of over 100 local disturbances lowered it, and r²SCAN+rVV10 relaxed it to zero stress. This record uses 2 of them.", "check_against_measurements": "This film and charge haven't been checked. In the method's main check, which it missed, singly charged ions' barriers in SiO₂ and As₂Se₃ were about a quarter too low. Six looser comparisons were from 56% too low to 31% too high, and four disputed or doubtful measurements were missed by factors of 2 to 9.", "known_errors": "Cells' barriers scatter by a median 21% of their mean. A missed chain leaves a barrier too high, and a missed site too low. Searched twice as hard from another seed, 11 barriers under 2.8 eV moved by a mean of 7% (37% at worst). Higher ones are usually too high: 11 moved by a mean of 12% (39% at worst), mostly downwards. The RPA, at r²SCAN's structures, differed from 113 full shells' barriers by a mean of 4%, and VASP's r²SCAN from 14 barriers by 1%. In cells four times as large, 9 barriers at charge +1 moved by a mean of 1.4%, and 3 other saddles weren't found again. Real films have rarer and deeper traps, and other defects, than a few small cells do.", "film_alone": {"atoms_in_a_cell": {"Al": 21, "La": 21, "O": 63}, "density_g_per_cm3": 4.99, "r²SCAN_permittivity_at_Γ_as_a_median_of_three_cells": {"static": 16.14, "optical": 3.48}, "gap_at_Γ_eV": {"r²SCAN": 4.15, "r²SCAN+rVV10": 4.06, "PBEsol": 3.61, "HSE06": 5.2, "DD-PBE0": 6.3}}, "definitions": "A cell's barrier is the highest top on the lowest chain of hops found that takes the guest from its lowest site to a site at least 10 Å away, and counts from the lowest site. The search, in r²SCAN, pulled the guest from the low sites in many directions, ran elastic bands between some of them, converged the saddles that mattered, and relaxed to both sides of each. The other methods were run only at the first site and r²SCAN's one or two highest tops, so they can miss their own highest. It's that atom's own barrier, with no field and no other defect. The charge is the whole cell's, and the barrier has no correction for its images. The film's strain energy is that of its atoms as they stand, with the guest taken away, over the untouched film. Its lasting change compares the last site with the first, each emptied and relaxed. Two of the film's atoms count as bonded up to 0.33 Å over their covalent radii's sum, unless both are Si, Ge, B or P and they share two or more N, O or C neighbours. A bond is listed as broken or made only if their distance also changes by over 0.5 Å, and a metal's contacts with metals, Si or Ge aren't listed.", "this_charge's_mean_energy_over_the_stablest_at_mid-gap_eV": {"r²SCAN": 0.0, "HSE06": 0.0}, "methods_spread_percent_of_r²SCAN's": 14, "methods_agree_on_the_cells'_order": true, "rates": {"about": "log₁₀ of the rate a second of such a move, from each method's mean barrier, with an assumed prefactor of 10¹³ a second, no field, and the film and the charge unchanged. An error of 0.2 eV is 1.5 powers of ten at 400 °C.", "100 °C": {"r²SCAN": -28.2, "r²SCAN+rVV10": -28.3, "PBEsol": -22.5, "HSE06": -27.4, "DD-PBE0": -27.8, "r²SCAN's_slowest_and_fastest_cells": [-33.4, -22.9]}, "400 °C": {"r²SCAN": -9.8, "r²SCAN+rVV10": -9.9, "PBEsol": -6.7, "HSE06": -9.4, "DD-PBE0": -9.6, "r²SCAN's_slowest_and_fastest_cells": [-12.7, -6.9]}}, "by_cell": {"cell 1": {"search": "10 paths that a learned potential proposed, 284 pulls and 9 bands met 116 sites and 47 converged saddles, in 14,582 force calls, of which the last 4,771 gained little or nothing.", "r²SCAN": {"lowest_site": {"film's_bonds_changed": {"broken": {"Al–O": 2, "La–O": 11}, "made": {"La–O": 15}}, "neighbours_Å": "O 2.31, O 2.61, La 3.28, La 3.56", "guest's_Bader_charge_e": 0.67, "cell's_moment_μB": 0, "highest_filled_level": {"over_the_film's_valence_edge_eV": 0.18, "share_on_the_guest": 0.26}, "film's_strain_energy_eV": 1.12}, "highest_top": {"distance_from_the_lowest_site_Å": 7.8, "film's_bonds_changed_since_then": {"broken": {"La–O": 16}, "made": {"Al–O": 2, "La–O": 11}}, "guest's_Bader_charge_e": 0.55, "cell's_moment_μB": 0, "highest_filled_level": {"over_the_film's_valence_edge_eV": 0.76, "share_on_the_guest": 0.23}, "lowest_empty_level": {"over_the_film's_valence_edge_eV": 3.53, "share_on_the_guest": 0.31}, "film's_strain_energy_eV": 2.46}, "hops": [{"top_eV": 2.58, "neighbours_at_the_top_Å": "O 2.39, O 2.40, O 2.45, Al 2.70, La 3.23", "next_site_eV": 1.27, "neighbours_there_Å": "O 2.37, O 2.54, O 2.70, O 2.70, La 3.08", "guest_moves_Å": 3.4, "film's_largest_move_Å": 2.9, "lesser_sites_passed": 4}, {"top_eV": 2.87, "neighbours_at_the_top_Å": "O 2.38, O 2.45, O 2.61, Al 2.73, La 3.11, La 3.27", "next_site_eV": 2.31, "neighbours_there_Å": "O 2.36, O 2.40, O 2.40, La 3.07, La 3.30", "guest_moves_Å": 2.2, "film's_largest_move_Å": 2.5, "lesser_sites_passed": 1}, {"top_eV": 3.28, "neighbours_at_the_top_Å": "O 2.27, O 2.28, La 2.98, La 3.18", "next_site_eV": 0.99, "guest_moves_Å": 3.6, "film's_largest_move_Å": 2.4, "lesser_sites_passed": 2}, {"top_eV": 3.17, "neighbours_at_the_top_Å": "O 2.47, O 2.57, O 2.64, O 2.71, La 2.98, La 3.14, La 3.21", "next_site_eV": 1.54, "neighbours_there_Å": "O 2.38, O 2.40", "guest_moves_Å": 3.7, "film's_largest_move_Å": 3.0, "lesser_sites_passed": 8}, {"top_eV": 3.43, "next_site_eV": 1.0, "neighbours_there_Å": "O 2.23, Al 3.01, La 3.13, La 3.33", "guest_moves_Å": 6.1, "film's_largest_move_Å": 3.0, "lesser_sites_passed": 3}, {"top_eV": 3.21, "neighbours_at_the_top_Å": "O 2.19, O 2.44, La 2.87", "next_site_eV": 3.04, "guest_moves_Å": 2.5, "film's_largest_move_Å": 2.9, "lesser_sites_passed": 2}], "film's_bonds_changed_at_the_end": {"broken": {"La–O": 18}, "made": {"Al–O": 2, "La–O": 15}}, "lasting_change_in_the_film_eV": -0.44}}}, "doubts": ["Some of these results are doubtful; see the notes after them."], "notes_on_the_results": {"doubts": ["In cell 1 the guest leaves the film damaged, so a lower way probably exists, which may be a collective one."]}, "run_times": ["further relaxations at one charge, in r²SCAN at the searches' cutoff, in our DFT code, 2 runs (106 atoms): 71 to 76 s each on one H100.", "a stretch of the search for hops, in r²SCAN at the searches' cutoff, in our DFT code, 9 runs (106 atoms): 309 to 1,455 s each on one H100.", "searches for saddles and their ends with a learned potential, and not DFT, 6 runs (106 atoms): 167 to 486 s each on one shared H100.", "saddles from proposed paths, in r²SCAN at the searches' cutoff, in our DFT code, 3 runs (106 atoms): 50 to 222 s each on one H100.", "bands that could complete a lower chain, in r²SCAN at the searches' cutoff, in our DFT code, 2 runs (106 atoms): 32 to 62 s each on one H100.", "single points in r²SCAN, with the search for lower states, in our DFT code, 8 runs (105 to 106 atoms): 118 to 535 s each on 8 vCPUs (AMD EPYC 9755).", "single points in r²SCAN, then r²SCAN+rVV10, then PBEsol, with the search for lower states, in our DFT code, 6 runs (106 atoms): 94 to 174 s each on 8 vCPUs (AMD EPYC 9755).", "single points in HSE06, then DD-PBE0, with the search for lower states, in our DFT code, 6 runs (106 atoms): 16 to 39 s each on one H100.", "relaxations of the film with the guest taken out, in r²SCAN at the searches' cutoff, in our DFT code, 3 runs (105 atoms): 249 to 398 s each on 4 vCPUs (AMD EPYC 9755)."]}